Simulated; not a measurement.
{"formula": "Zr2TiGa2", "space_group": "P4/mbm", "property": "Bader charges", "method": {"name": "r²SCAN, with Bader's analysis of the density", "program": "our DFT code", "known_error": "In our tests on over 100 crystals, our DFT code's and VASP's mean charges of an element differed by 0.01 e in the median, and by about 0.3 e at most, in perchlorates, where our DFT code's match a calculation with all the electrons."}, "notes": ["A Bader charge is not an oxidation state: in a salt it's usually smaller, and in an alloy it also counts how the atoms share the space.", "Our own script averages the atoms' charges, and gives any maximum of the density on a bond between two like atoms of a non-metal or metalloid to those atoms.", "Electrons between the atoms, as in an electride, count as an atom's unless the density has a maximum there.", "The remaining notes are on the crystal's structure and ground state.", "r²SCAN can give a metal moments that are too large, or that the real one lacks, and can choose the wrong order."], "values": {"mean_charges_e": {"Zr": 1.21, "Ti": 0.79, "Ga": -1.61}, "mean_basin_volumes_Å3": {"Zr": 17.0, "Ti": 15.5, "Ga": 22.8}}, "structure": {"cell": {"a": 7.088, "c": 3.784}, "sites": [["Zr", "4g", 0.1769, 0.6769, 0], ["Ti", "2b", 0, 0, 0.5], ["Ga", "4h", 0.3755, 0.8755, 0.5]], "relaxed_in": "r²SCAN", "starting_structure": "a calculated one from the Alexandria database"}, "ground_state": {"method": "r²SCAN", "program": "our DFT code", "energy_above_hull_meV_per_atom": 4, "magnetic_order": "antiferromagnetic"}, "run_times": {"this_property": ["Our DFT code, r²SCAN single point with Bader charges (20 atoms, 250 k-points, spin-polarised): 43 s on 16 vCPUs (AMD EPYC)."]}}